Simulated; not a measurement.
{"formula": "VPd5Zn", "space_group": "P4/mmm", "property": "magnetic ground state among collinear orders", "method": {"name": "r²SCAN", "program": "dft", "known_error": "On metals of V to Ni other than oxides and halides in our tests, it told rightly whether a magnet has a net moment or is an antiferromagnet in 82 of 96, made strong magnets' net moments 14% too large on average, and gave moments to 13 of 22 that have no magnetic order. Its competing phases and elements may have used any of our builds. Put on one zero, their energies agreed within 0.13 meV per atom in nine of ten, but about one magnetic run in fifty ended in another state."}, "notes": ["The moments are spins alone, and a site's is that within a sphere whose radius is about 0.4 of its atom's shortest bond.", "Plain r²SCAN's moments in the antiferromagnetic metals that we tested were about right where the measured ones are large, but 1 to 2 μB too high where those are about 2 μB or less. Plain r²SCAN also gives moments, small or large, to many metals that have no magnetic order."], "caution": "Some of these results are doubtful; see the notes after them.", "values": {"magnetic_order": "antiferromagnetic", "kind_of_order_is_decided_in_this_method": true, "net_moment_μB_per_formula_unit": 0.0, "site_moments_μB": {"V": [1.54, -1.54]}, "list_of_orders": [{"order": "the ground state's order (spins opposed in all of the V–V pairs at 3.92 Å and none at 6.91 Å)", "energy_meV_per_magnetic_atom": -69}, {"order": "spins opposed in all of the V–V pairs at 3.92 Å and all at 6.91 Å", "energy_meV_per_magnetic_atom": -41}, {"order": "spins opposed in half of the V–V pairs at 3.92 Å and all at 6.91 Å (1.0 μB on V)", "energy_meV_per_magnetic_atom": -11.8}, {"order": "spins opposed in none of the V–V pairs at 3.92 Å and all at 6.91 Å (0.9 μB on V)", "energy_meV_per_magnetic_atom": -7.0}, {"order": "parallel spins (0.8 μB on V)", "energy_meV_per_magnetic_atom": 0}]}, "structure": {"cell": {"a": 3.917, "c": 6.969}, "sites": [["V", "1a", 0, 0, 0], ["Pd", "1c", 0.5, 0.5, 0], ["Pd", "4i", 0, 0.5, 0.2693], ["Zn", "1d", 0.5, 0.5, 0.5]], "relaxed_in": "r²SCAN", "starting_structure": "a calculated one from the Alexandria database"}, "ground_state": {"method": "r²SCAN", "program": "dft", "energy_above_hull_meV_per_atom": 87}, "notes_on_the_results": {"notes": ["By their coarse meshes of k-points, the list's energies can be several meV off.", "Spins are opposed in all of the V–V pairs at 3.92 Å and in none at 5.54 Å. The spins form alternating (110) layers, 2.8 Å apart.", "This is the lowest state found from eight collinear starts. The list's distances and energies, per V, are from rougher runs with fewer k-points, on the structure relaxed from parallel spins. With the two compared states relaxed and with the full k-points, this state lies 81 meV per V below parallel spins. The list leaves out further states, from −1.9 up."]}}